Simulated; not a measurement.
{"formula": "DyMoB4", "space_group": "Pbam", "property": "quasiparticle band gap", "method": {"name": "G₀W₀ from HSE06, without phonons or spin–orbit coupling", "program": "our DFT code", "known_error": "In our tests on six crystals whose gaps in r²SCAN are too narrow to start from, G₀W₀ from HSE06 without spin–orbit coupling was 0.1 to 0.5 eV wider than the measured gap."}, "notes": ["The 4f electrons of Dy are held in the core, so this is the gap between the other bands, and any 4f level inside it is missed. There is no harder PAW file with that core, so every run has the usual one for Dy.", "Our DFT code gives the quasiparticle levels, and our own scripts extrapolate them in plane waves and k-points and interpolate them onto a denser mesh of k-points.", "Coordinates of k are in the reciprocal axes of the conventional cell.", "The remaining notes are on the crystal's structure and ground state.", "Dy is calculated as trivalent, with its 4f electrons held in the core, so their moment and levels are left out. Its PAW file is pslibrary's, regenerated with an added f projector that was set by agreement with VASP."], "values": {"band_gap_eV": 0.45, "gap_type": "indirect", "valence_top_at": "near k = (0.27, 0, 0)", "conduction_bottom_at": "near k = (0.38, 0, 0.1)", "least_direct_gap_eV": 0.57, "least_direct_gap_at": "near k = (0.3, 0, 0)", "numerical_error_eV": 0.07, "quasiparticle_weight_at_valence_top": 0.77, "quasiparticle_weight_at_conduction_bottom": 0.79, "gap_between_the_same_states_in_HSE06_eV": 0.5, "gap_between_the_same_states_with_bare_exchange_eV": 3.8}, "structure": {"cell": {"a": 6.015, "b": 11.622, "c": 3.62}, "sites": [["Dy", "4g", 0.1272, 0.1495, 0], ["Mo", "4g", 0.1287, 0.4169, 0], ["B", "4h", 0.0241, 0.6934, 0.5], ["B", "4h", 0.1139, 0.5474, 0.5], ["B", "4h", 0.1337, 0.9681, 0.5], ["B", "4h", 0.2139, 0.814, 0.5]], "relaxed_in": "r²SCAN", "starting_structure": "a calculated one from the Materials Project"}, "ground_state": {"method": "r²SCAN", "program": "our DFT code", "energy_above_hull_meV_per_atom": 0, "band_gap_eV": 0.29, "magnetic_order_without_4f_moments": "none"}, "notes_on_the_results": {"notes": ["At their nearest, the two edges' k-points lie 0.21 Å⁻¹ apart.", "On 64 k-points, with the screening and the empty bands cut off at 100 eV, G₀W₀'s gap is an unconverged 0.34 eV. Extrapolating the mesh, from 32 and 64 points, changes that by +0.03 eV. Extrapolating the basis, by runs with harder PAW files and cutoffs of up to 260 eV on a coarser mesh, and by a remainder that is fitted to higher cutoffs in small cells, changes it by +0.07 eV. An edge lies between the mesh's points, where the correction is interpolated. The numerical error is about ±0.07 eV, mostly from the basis."]}, "run_times": {"this_property": ["Our DFT code, G₀W₀@HSE06 quasiparticle energies with their ground state, 4 runs (24 atoms): from 38 s (6 k-points, 692 bands, 105 eV screening cutoff) to 96 s (6 k-points, 2,483 bands, 260 eV screening cutoff) on 16 vCPUs, summing to 4.3 min.", "Our DFT code, G₀W₀@HSE06 quasiparticle energies with their ground state (24 atoms, 64 k-points, 649 bands, 100 eV screening cutoff): 99 s on 60 vCPUs (Intel Xeon).", "Our DFT code, G₀W₀@HSE06 quasiparticle energies with their ground state (24 atoms, 6 k-points, 649 bands, 100 eV screening cutoff): 96 s on 4 vCPUs (Intel Xeon).", "Our DFT code, r²SCAN single point with band energies (24 atoms, 135 k-points, bands at 18 k-points): 12 s on 16 vCPUs (Intel Xeon).", "Together these used 3.0 vCPU-hours."]}}